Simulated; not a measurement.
{"formula": "AlPS4", "space_group": "C2/m", "property": "one free layer's structure and bands, and the energy to peel it off the crystal", "method": {"name": "r²SCAN+rVV10, with HSE06 for the gap that is marked so", "program": "dft", "known_error": "In our tests its exfoliation energies lay within the wide scatter of measurements for three crystals and 35% under the one measurement for a fourth, the gaps of 11 monolayers were on average a fifth narrower than tunnelling spectra give on a substrate (which itself narrows them), and the ionisation energies of three dichalcogenides were within 0.15 eV of the usual values on a substrate, so that with the narrow gaps their affinities came out 0.4 to 0.6 eV too large, while wide-gap BN's ionisation energy was 1.5 eV too small. Those tests were all without HSE06."}, "notes": ["Here k is in the reciprocal vectors of the layer's cell.", "The layer's values leave out spin–orbit coupling.", "The shortest contact between the crystal's layers is S–S.", "The layer was relaxed with about 14 Å of vacuum between its images, keeping its symmetry, and wasn't tested for distortions or unstable vibrations. Its cell is converged to about 0.3% by its stress, with any steps made between relaxations in fixed cells.", "The space group and the ground state are the bulk crystal's, as are the sizes of the errors in the later notes, though their warnings about the method hold for the layer too.", "The remaining notes are on the crystal's structure and ground state.", "The gap in r²SCAN+rVV10 is typically 20 to 30% too narrow, by our tests."], "caution": "Some of these results are doubtful; see the notes after them.", "values": {"exfoliation_energy_meV_per_Å2": 16.4, "exfoliation_energy_meV_per_atom": 54, "layer_band_gap_eV": 2.55, "layer_gap_is_direct": null, "layer_least_direct_gap_eV": 2.64, "layer_least_direct_gap_at": "a point near k = (0.06, −0.06)", "layer_band_gap_hse06_eV": 3.25, "layer_ionisation_energy_eV": 6.51, "layer_electron_affinity_eV": 3.96, "layer_magnetic_order": "none", "layer_thickness_between_outermost_nuclei_Å": 3.67, "layer_strain_when_freed_percent": {"least": -0.3, "greatest": -0.1}, "layer_spacing_in_the_crystal_Å": 6.15, "shortest_contact_between_layers_Å": 3.63}, "structure": {"free_layer": {"layer_group_in_its_standard_setting": "c2/m11", "cell": {"a": 6.547, "b": 6.547, "gamma": 112.37}, "columns": ["element", "x", "y", "height_Å"], "atoms": [["Al", 0.2438, 0.2438, 0.0], ["Al", 0.7562, 0.7562, 0.0], ["P", 0.7969, 0.2031, -0.995], ["P", 0.2031, 0.7969, 0.995], ["S", 0.096, 0.3684, -1.835], ["S", 0.6316, 0.904, -1.835], ["S", 0.6048, 0.3952, -1.188], ["S", 0.1297, 0.8703, -0.919], ["S", 0.8703, 0.1297, 0.919], ["S", 0.3952, 0.6048, 1.188], ["S", 0.3684, 0.096, 1.835], ["S", 0.904, 0.6316, 1.835]], "relaxed_in": "r²SCAN+rVV10"}, "bulk_crystal": {"cell": {"a": 10.894, "b": 7.305, "c": 6.149, "beta": 91.36}, "sites": [["Al", "4g", 0, 0.2431, 0], ["P", "4i", 0.2015, 0, 0.8404], ["S", "4i", 0.1316, 0, 0.1516], ["S", "4i", 0.393, 0, 0.8084], ["S", "8j", 0.1329, 0.2317, 0.7036]], "relaxed_in": "r²SCAN+rVV10", "starting_structure": "a calculated one from the Open Quantum Materials Database"}}, "ground_state": {"method": "r²SCAN+rVV10", "program": "dft", "energy_above_hull_meV_per_atom": 7, "magnetic_order": "none"}, "notes_on_the_results": {"notes": ["The layer's gap comes out indirect, with its valence top at a point near k = (0.18, 0.17) and its conduction bottom at a point near k = (0.08, −0.08), but by under 0.1 eV, too little for the method to settle.", "In HSE06, by the DFT code, at the same positions and without spin–orbit coupling, the layer's gap is 3.25 eV, indirect by 0.10 eV. The crystal's gap in HSE06 is 2.99 eV.", "The remaining notes are on the crystal's structure and ground state.", "The crystal lies 7 meV per atom above another structure of this formula, one built by analogy with a form of GaPS₄, in space group P2_1/c."]}, "run_times": {"this_property": ["r²SCAN+rVV10 single point, 4 runs (12 atoms): from 8 s (80 k-points) to 10 s (16 k-points, cell with vacuum) on 4 vCPUs (AMD EPYC), summing to 34 s.", "r²SCAN+rVV10 single point, 6 runs (12 atoms, 80 k-points): 5 to 7 s each on 16 vCPUs (AMD EPYC), summing to 36 s.", "r²SCAN+rVV10 relaxation in a fixed cell, 4 runs (12 atoms, 16 k-points, cell with vacuum): from 10 s (6 steps) to 12 s (5 steps) on 16 vCPUs (AMD EPYC), summing to 44 s.", "r²SCAN+rVV10 single point with band energies, 2 runs (12 atoms, 16 k-points, cell with vacuum): 9 s (bands at 26 k-points) and 11 s (bands at 50 k-points) on 16 vCPUs (AMD EPYC).", "HSE06 single point with band energies (12 atoms, 16 k-points, bands at 3 k-points, cell with vacuum): 16 s on 32 vCPUs (AMD EPYC).", "HSE06 single point with band energies (12 atoms, 50 k-points, bands at 3 k-points): 14 s on 16 vCPUs (AMD EPYC).", "Together these used 41 vCPU-minutes."]}}